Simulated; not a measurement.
{"formula": "HfNb2Ge", "space_group": "Cmcm", "property": "optical response and colour of a metal", "method": {"name": "r²SCAN", "program": "dft", "known_error": "In our tests on 21 metals, its reflectance near 633 nm missed the measured one by 4 percentage points in the median, but by 19 to 28 in copper, TiN and AuAl₂, and in an earlier test by 38 in VN."}, "notes": ["The spectrum is that of independent particles, without local fields or spin–orbit coupling. The free electrons' damping isn't calculated, but taken as 0.1 eV. The transitions between bands are smeared by 0.1 eV, and their lifetimes, which would smooth peaks and dips, are left out.", "A reflectance is a flat surface's at normal incidence, and the colour is that of its mirror reflection in daylight. They and ε are means over polarisations. The film is free-standing and has that mean ε, and the sunlight is AM1.5G. The sphere is far smaller than the wavelength, and a value for a range is a mean over photon energy.", "The lowest plasmon is taken as the first energy at which ε₁ rises through zero with an ε₂ under 2, or under 5 if that zero is sharp. The strongest peak of energy loss can lie far higher. Over 8 eV ε₁ often grazes zero, so the plasmon can be many eV wide, and another zero could have counted. Its energy hasn't been tested against measurement."], "structure": {"cell": {"a": 3.637, "b": 19.805, "c": 4.052}, "sites": [["Hf", "4c", 0, 0.1959, 0.25], ["Nb", "4c", 0, 0.5658, 0.25], ["Nb", "4c", 0, 0.9403, 0.25], ["Ge", "4c", 0, 0.3359, 0.25]], "relaxed_in": "r²SCAN", "starting_structure": "a calculated one from the Alexandria database"}, "values": {"unscreened_plasma_energy_of_free_electrons_eV": 4.09, "least_unscreened_plasma_energy_over_polarisations_eV": 2.63, "polarisation_of_plasmon_and_onset": "along a", "lowest_plasmon_eV": 19.35, "interband_onset_eV": null, "reflectance_percent": {"450 nm": 50, "550 nm": 56, "633 nm": 59, "650 nm": 59}, "permittivity_at_633_nm": {"ε1": -3.1, "ε2": 23}, "interband_ε2": {"0.5 eV": 82, "0.75 eV": 59, "1 eV": 43, "1.25 eV": 34, "1.5 eV": 34, "2 eV": 23, "3 eV": 18, "5 eV": 11}, "plasmonic_quality_−ε1/ε2_at_633_nm": 0.13, "colour_CIELAB": {"L*": 79, "a*": 1, "b*": 5, "C*": 5}, "sunlight_absorbed_by_an_opaque_piece_percent": 39, "daylight_through_a_10_nm_film_percent": 21, "width_of_hyperbolic_range_eV": 0.0, "absorption_of_a_small_sphere_in_water_um2_per_um3": {"400 to 700 nm": 13, "700 to 1350 nm": 4.1}, "mean_interband_ε2_from_800_to_2500_nm": 47}, "ground_state": {"method": "r²SCAN", "program": "dft", "energy_above_hull_meV_per_atom": 32, "magnetic_order": "none"}, "notes_on_the_results": {"notes": ["The free electrons' plasma energy is 4.09 eV (5.0 along a, 2.6 along b and 4.3 along c). The plasmon is given for light polarised along a, where the crystal conducts best. That polarisation's ε₁ first rises through zero at 1.25 eV, but with an ε₂ of 35 that is too damped to count as a plasmon. The lowest zero that is sharp, or has little loss, is the plasmon at 19.35 eV.", "For light polarised along a, the ε₂ of the transitions between bands is already over 1 at 0.3 eV, the lowest energy that is looked at, so no onset is given. A clear window, in which it stays under 1 just above the plasmon, is looked for only where the plasmon lies under 5 eV.", "At 633 nm, depending on the polarisation, it reflects 59% along a, 60% along b and 58% along c, a contrast of 2 points.", "The absorption of a small sphere of it in water has no strong, clear peak between 0.5 and 5 eV, but rises to 48 μm² per μm³ by 5 eV. The sphere's plasmon needs ε₁ near −3.5 and a small ε₂.", "From 3.38 eV to 4.21 eV, ε₁ is negative for one polarisation and positive for another, and that is the widest of several such stretches. But to count as hyperbolic it has to be larger in size than ε₂ in both, and no such range is 0.05 eV wide. Within that stretch it comes nearest at 3.58 eV, where ε is −0.45 + 16i along a, 0.04 + 13i along b and 0.36 + 16i along c."]}, "run_times": {"this_property": ["r²SCAN single point with independent-particle optics (8 atoms, 432 k-points, 142 bands, k·p interpolation between the k-points): 2.8 min on 4 vCPUs (Intel Xeon)."]}}